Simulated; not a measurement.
{"subject": "a clean grain boundary", "material": "Hf (hcp)", "boundary": "Σ19 (32-50)[0001] symmetric tilt boundary", "method": "Plane-wave PAW DFT in our DFT code, at 0 K, without vibrations or spin–orbit coupling. The cell is a periodic bicrystal of 82 atoms, with two equivalent boundaries about 13 Å apart. r²SCAN relaxed its atoms (to 0.01 eV/Å, from a shaken start in place of the program's test for saddles) and its third vector, with the other two held at r²SCAN's bulk lattice. The boundary's energy is the bicrystal's excess over the perfect crystal, on the same k-points in the plane. The work of separation is the energy to part one boundary into two faces in the same repeat, so it has no plastic work and no larger reconstruction. The faces are as the cut leaves them, and may keep part of the boundary. r²SCAN relaxed the faces on a coarser mesh, and their energy is on the bicrystal's. The values in PBEsol and RPBE are single points on r²SCAN's structures, scaled evenly to each method's own bulk volume. The bicrystal's mesh has 56 k-points, a Gaussian smearing of 0.15 eV is extrapolated to none, and the smooth cutoff's middle is 450 eV in r²SCAN, 450 eV in PBEsol and 450 eV in RPBE. The search for lower electronic states was on for these energies.", "search": "Potentials only proposed the structures. 4,447 trials, many with annealing, varied the grains' slide and the boundary's number of atoms, in repeats of up to 2 coincidence cells. Most ran on the learned potential NEP89, and the learned potential PET-MAD ranked the best. The first two searches, which were independent, ended on the same energy. r²SCAN relaxed 3 candidates, and this is the lowest that ended soundly, or the simplest within 0.003 J/m² plus 0.7% of it. The cut is the weakest that the potential found among 86 flat and wavy ones, with the two weakest compared in r²SCAN.", "lab_check": "This sort missed its lab check, of clean boundaries in metals. The median of three of our higher-energy boundaries stood for a polycrystal. The energies were measured hot, and ours are at 0 K. Works of separation are unchecked.", "our_tests": "These are of samples from all our crystals. Of 62 boundaries searched again, about three times as long and from other seeds, 4 fell by 3 to 5% in energy and no other by over 1%. In 30, grains 1.7 times as thick changed the energy by 1.3% on average (at most 6.5%), and the excess volume by 0.03 Å (10% of its mean). Relaxing 13 again, with no symmetry and the program's own tolerances and test for saddles, left 12 within 0.5%, while one grain of the other transformed. On six, VASP's r²SCAN was within 3% of our DFT code's in the work of separation, and in the energy within 4%, or 0.003 J/m² for a twin of 0.02.", "doubts": ["Some of these results are doubtful; see the notes after them."], "geometry": {"relation": "The upper grain is the lower one turned by 180° about the boundary's normal.", "disorientation_deg": 13.2, "lower_grain's_directions": {"x": "[0001]", "y": "[7-810]"}, "r²SCAN_lattice_constants_A": [3.198, 3.198, 5.047], "in_series": ["symmetric tilt about [0001], at 13.2° (the tilt angle, which is 0° on (11-20))", "twins by 180° about the boundary's normal"]}, "boundary_energy_J_m2": {"r²SCAN": 0.624, "PBEsol": 0.577, "RPBE": 0.575}, "work_of_separation_J_m2": {"r²SCAN": 3.55, "PBEsol": 3.66, "RPBE": 3.02}, "agreement": "The methods agree on the sign of the boundary's energy, and span 8% of r²SCAN's value. The methods agree on the sign of the work of separation, and span 18% of r²SCAN's value.", "r²SCAN_plain_faces": {"about": "r²SCAN relaxed the perfect crystal's slab, 14 Å thick or more and in its smallest repeat, at the flat cut on this plane that the potential found weakest. Where the grains' planes differ, it's the mean of their two slabs. The work to those faces is the work of that cleaving less the boundary's energy.", "work_of_cleaving_the_perfect_crystal_J_m2": 4.07, "work_of_separation_to_those_faces_J_m2": 3.44}, "r²SCAN_form": {"about": "A bond joins atoms within 3.84 Å. An atom is disturbed if its nearest shells, of twelve or more atoms, lie, as a root mean square, over a tenth of the shortest bond from their places in either grain. A hole's radius is the distance from its middle to the nearest nucleus. Counts are for one boundary.", "excess_volume_A3_per_A2": 0.04, "repeat_in_coincidence_cells": 1, "repeat's_area_A2": 70.4, "the_boundary's_plane_is": "a mirror", "disturbed_atoms_per_nm2": 18.5, "net_bonds_missing_per_nm2": 0.0, "bonds_cut_in_separation_per_nm2": 44.1, "shortest_distances_A": {"bicrystal": {"Hf–Hf": 2.84}, "bulk": {"Hf–Hf": 3.13}}, "roomiest_hole's_radius_A": {"bicrystal": 2.27, "bulk": 2.24}}, "r²SCAN_sites": {"about": "The 12 most disturbed of the boundary's unlike sites, and then the bulk's.", "columns": ["element", "height_over_the_boundary_A", "in_each_repeat", "bonds", "shortest_bond_A", "mean_bond_A", "voronoi_volume_A3"], "rows": [["Hf", 0.0, 1, 13, 2.84, 3.21, 22.1], ["Hf", 1.62, 2, 14, 3.0, 3.35, 24.9], ["Hf", 2.83, 2, 11, 2.84, 3.1, 21.6], ["Hf", 0.0, 1, 11, 2.88, 3.17, 23.0], ["Hf", 1.44, 2, 11, 2.87, 3.06, 20.7], ["Hf", 0.0, 1, 12, 3.08, 3.11, 21.4], ["Hf", 0.0, 1, 12, 3.03, 3.19, 22.9], ["Hf", 0.0, 1, 12, 3.08, 3.15, 22.1], ["Hf", 3.44, 2, 12, 3.04, 3.23, 23.6], ["Hf", 4.37, 2, 12, 2.96, 3.14, 21.4], ["Hf", 1.66, 2, 12, 3.09, 3.17, 22.5], ["Hf", 1.51, 2, 12, 3.03, 3.13, 21.6], ["Hf", "bulk", null, 12, 3.13, 3.16, 22.4]]}, "r²SCAN_other_forms": [{"repeat_in_coincidence_cells": 1, "boundary_energy_J_m2": 0.684, "excess_volume_A3_per_A2": 0.08}], "r²SCAN_structure": {"about": "The relaxed bicrystal, in Cartesian Å. One boundary lies at z = 13.06, and the other at about 0.", "cell": [[5.047, 0.0, 0.0], [0.0, 13.942, 0.0], [0.0, 0.0, 26.125]], "atoms": ["Hf 3.78 9.20 0.00", "Hf 1.26 13.77 0.00", "Hf 1.26 10.89 0.00", "Hf 1.26 5.62 0.00", "Hf 3.78 3.85 0.00", "Hf 3.78 1.11 1.44", "Hf 1.26 2.82 1.51", "Hf 3.78 12.05 1.62", "Hf 3.78 6.48 1.66", "Hf 1.26 8.29 1.66", "Hf 1.26 0.00 2.83", "Hf 3.78 3.66 3.16", "Hf 1.26 5.44 3.20", "Hf 3.78 9.16 3.33", "Hf 1.26 10.96 3.44", "Hf 3.78 0.74 4.37", "Hf 1.26 2.56 4.66", "Hf 1.26 8.08 4.90", "Hf 3.78 6.23 4.90", "Hf 3.78 11.72 5.17", "Hf 1.26 13.55 5.73", "Hf 3.78 3.33 6.32", "Hf 1.26 5.14 6.42", "Hf 3.78 8.80 6.64", "Hf 1.26 10.61 6.74", "Hf 3.78 0.39 7.34", "Hf 1.26 2.23 7.89", "Hf 1.26 7.71 8.16", "Hf 3.78 5.86 8.17", "Hf 3.78 11.39 8.40", "Hf 1.26 13.20 8.69", "Hf 3.78 2.98 9.62", "Hf 1.26 4.78 9.74", "Hf 3.78 8.50 9.86", "Hf 1.26 10.29 9.90", "Hf 3.78 13.94 10.23", "Hf 3.78 5.65 11.40", "Hf 1.26 7.46 11.40", "Hf 1.26 1.89 11.44", "Hf 3.78 11.12 11.55", "Hf 1.26 12.83 11.63", "Hf 1.26 4.74 13.06", "Hf 3.78 0.17 13.06", "Hf 3.78 3.05 13.06", "Hf 3.78 8.32 13.06", "Hf 1.26 10.09 13.06", "Hf 1.26 12.83 14.50", "Hf 3.78 11.12 14.58", "Hf 1.26 1.89 14.68", "Hf 1.26 7.46 14.72", "Hf 3.78 5.65 14.73", "Hf 3.78 13.94 15.89", "Hf 1.26 10.29 16.23", "Hf 3.78 8.50 16.27", "Hf 1.26 4.78 16.39", "Hf 3.78 2.98 16.50", "Hf 1.26 13.20 17.43", "Hf 3.78 11.39 17.73", "Hf 3.78 5.86 17.96", "Hf 1.26 7.71 17.96", "Hf 1.26 2.23 18.23", "Hf 3.78 0.39 18.79", "Hf 1.26 10.61 19.38", "Hf 3.78 8.80 19.48", "Hf 1.26 5.14 19.70", "Hf 3.78 3.33 19.81", "Hf 1.26 13.55 20.40", "Hf 3.78 11.72 20.95", "Hf 3.78 6.23 21.23", "Hf 1.26 8.08 21.23", "Hf 1.26 2.56 21.46", "Hf 3.78 0.74 21.76", "Hf 1.26 10.96 22.68", "Hf 3.78 9.16 22.80", "Hf 1.26 5.44 22.92", "Hf 3.78 3.66 22.96", "Hf 1.26 0.00 23.29", "Hf 1.26 8.29 24.46", "Hf 3.78 6.48 24.46", "Hf 3.78 12.05 24.50", "Hf 1.26 2.82 24.61", "Hf 3.78 1.11 24.69"]}, "notes_on_the_results": {"doubts": ["With all its atoms free, the cleaved cell's thin grains or its second boundary changed, and r²SCAN's work of separation was 2.82 J/m². So the half of it around that boundary was held, which can leave the work a few per cent high.", "On the final mesh the cleaved cell has a force of 0.6 eV/Å left, counting its held atoms.", "The grains are distorted even in their middles (an atom's neighbours lie up to 0.25 Å from their places), so the two boundaries interact. ", "Its other forms may differ from it only in their grains' thickness.", "In r²SCAN, PBEsol and RPBE the cleaved cell is spin-polarised."]}, "run_times": ["search for the boundary's low forms, on the learned potential NEP89 (in LAMMPS) and the learned potential PET-MAD, 2 runs: 882 to 915 s each on 16 vCPUs (AMD EPYC).", "r²SCAN relaxation of the bulk, in our DFT code (2 atoms): 24 s on 16 vCPUs (AMD EPYC).", "r²SCAN relaxation of one form of the boundary, with single points of it and of the perfect crystal, in our DFT code, 3 runs (82 to 86 atoms): 760 to 1,180 s each on 16 vCPUs (Intel Xeon).", "r²SCAN single points of the bicrystal and the perfect crystal, in our DFT code, 2 runs (82 to 86 atoms): 67 s each on one H100.", "search for the weakest cut, on the learned potential PET-MAD, 2 runs (82 atoms): 61 to 91 s each on 16 vCPUs (AMD EPYC, Intel Xeon).", "r²SCAN relaxation and single point of the cleaved cell, in our DFT code, in which at least one calculation stopped for want of memory, 2 runs (82 atoms): 975 to 5,145 s each on 16 vCPUs (Intel Xeon).", "r²SCAN relaxation and single point of the cleaved cell, in our DFT code, 4 runs (46 to 82 atoms): 80 to 255 s each on one H100.", "r²SCAN relaxation and single point of the cleaved cell, in our DFT code (82 atoms): 2,821 s on 32 vCPUs (Intel Xeon).", "PBEsol relaxation of the bulk, in our DFT code (2 atoms): 19 s on 16 vCPUs (AMD EPYC).", "PBEsol single points of the bicrystal and the perfect crystal, in our DFT code (82 atoms): 37 s on one H100.", "PBEsol single point of the cleaved cell, in our DFT code (82 atoms): 36 s on one H100.", "RPBE relaxation of the bulk, in our DFT code (2 atoms): 31 s on 16 vCPUs (Intel Xeon).", "RPBE single points of the bicrystal and the perfect crystal, in our DFT code (82 atoms): 26 s on one H100.", "RPBE single point of the cleaved cell, in our DFT code (82 atoms): 33 s on one H100.", "search for the perfect crystal's weakest flat cut, on the learned potential PET-MAD (46 atoms): 34 s on 8 vCPUs (AMD EPYC)."]}